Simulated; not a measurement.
{"formula": "Mn2Ga2S5", "space_group": "P-3m1", "property": "quasiparticle band gap", "method": {"name": "G₀W₀ from r²SCAN, without phonons or spin–orbit coupling, but for the values that name the coupling", "program": "VASP 6.6.1", "known_error": "In our tests on 16 magnetic insulators of 3d metals, G₀W₀ from r²SCAN missed the measured gap, mostly an optical one, by 0.35 eV on average and by 1.1 at worst, and was usually too narrow."}, "notes": ["Whether the gap is direct is judged in the zone of the magnetic cell, which is twice as large as the crystal's primitive cell and folds its bands.", "VASP gives the quasiparticle levels, in the ground state's magnetic order, and our own scripts extrapolate them in k-points and basis and interpolate them between k-points.", "The remaining notes are on the crystal's structure and ground state.", "r²SCAN+rVV10 can choose the wrong magnetic order, or give one to a crystal that really has none."], "caution": "The crystal's structure or ground state is in some doubt; see the notes after the results.", "structure": {"cell": {"a": 3.671, "c": 15.217}, "sites": [["Mn", "2d", "1/3", "2/3", 0.0985], ["Ga", "2d", "1/3", "2/3", 0.6698], ["S", "1a", 0, 0, 0], ["S", "2d", "1/3", "2/3", 0.3958], ["S", "2d", "1/3", "2/3", 0.8136]], "relaxed_in": "r²SCAN+rVV10", "starting_structure": "a calculated one from the Materials Project"}, "values": {"band_gap_eV": 1.59, "gap_type": "indirect", "least_direct_gap_eV": 1.84, "numerical_error_eV": 0.16, "band_gap_with_spin_orbit_eV": 1.59, "band_gap_in_r²SCAN_eV": 0.82, "quasiparticle_weight_at_valence_top": 0.74, "quasiparticle_weight_at_conduction_bottom": 0.79}, "measured": ["Measured: band gap 1.58 eV (powder, diffuse reflectance).", "Measured: smallest direct gap 1.92 eV (powder, diffuse reflectance)."], "ground_state": {"method": "r²SCAN+rVV10", "program": "our DFT code", "energy_above_hull_meV_per_atom": 14, "band_gap_eV": 0.79, "magnetic_order": "antiferromagnetic"}, "notes_on_the_results": {"notes": ["By their charge within the atoms' spheres, the states at the top are 39% S p and 33% Mn d, and those at the bottom 23% Ga s and 22% S s. At the k-points that were calculated, the lowest empty level with 35% or more of its charge in d orbitals lies 1.28 eV above the bottom. It has 46% in them, with most on Mn. In r²SCAN that margin is 0.90 eV. The bands are mixed, so counting d levels from another share moves G₀W₀'s margin, to 1.46 eV from 50%. In these runs r²SCAN's own gap is 0.82 eV. The electrons' permittivity ε∞, in the RPA on r²SCAN's orbitals, is 6.1 on the finest mesh, and 6.6 on the one before. The quasiparticles' weights Z are 0.74 at the top and 0.79 at the bottom.", "Convergence: meshes of 6 and 24 k-points, with the screening and the empty bands cut off at 100 eV, put the two edge states 1.52 eV apart. Extrapolating the mesh changes that by 0.00 eV, and extrapolating the basis by +0.07 eV. These steps are numerical, and only their sum is G₀W₀'s gap. The basis's effect was found on a coarse mesh, in the chemical cell with parallel spins, with cutoffs of up to 330 eV, and carried to these states by a fit on their orbitals. The gap's numerical error is about ±0.16 eV, mostly from the basis.", "With spin–orbit coupling and the spins along c, the gap is 1.59 eV and the lowest empty d level lies 1.28 eV above the bottom. The shifts are those of like states in self-consistent r²SCAN+U, at the edges' k-points and others near them in energy. That run has a U of 4 eV, starts from the collinear filling of the d orbitals, and tries no other.", "The remaining notes are on the crystal's structure and ground state.", "In its magnetic order, a distortion shifts atoms by up to 0.03 Å, which is averaged out in the structure that is given."]}, "run_times": {"this_property": ["Our DFT code, r²SCAN+rVV10 single point with band energies (18 atoms, 100 k-points, bands at 6 k-points, spin-polarised): 9 s on 16 vCPUs (AMD EPYC)."]}}